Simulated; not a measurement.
{"formula": "Sc4InSnN", "space_group": "Cmcm", "property": "optical response and colour of a metal", "method": {"name": "r²SCAN", "program": "dft", "known_error": "In our tests on 21 metals, its reflectance near 633 nm missed the measured one by 4 percentage points in the median, but by 19 to 28 in copper, TiN and AuAl₂, and in an earlier test by 38 in VN."}, "notes": ["The spectrum is that of independent particles, without local fields or spin–orbit coupling. The free electrons' damping isn't calculated, but taken as 0.1 eV. The transitions between bands are smeared by 0.1 eV, and their lifetimes, which would smooth peaks and dips, are left out.", "A reflectance is a flat surface's at normal incidence, and the colour is that of its mirror reflection in daylight. They and ε are means over polarisations. The film is free-standing and has that mean ε, and the sunlight is AM1.5G. The sphere is far smaller than the wavelength, and a value for a range is a mean over photon energy."], "caution": "Some of these results are doubtful; see the notes after them.", "structure": {"cell": {"a": 6.184, "b": 15.023, "c": 6.184}, "sites": [["Sc", "4c", 0, 0.0954, 0.25], ["Sc", "4c", 0, 0.4052, 0.25], ["Sc", "8d", 0.25, 0.25, 0], ["In", "4c", 0, 0.6072, 0.25], ["Sn", "4c", 0, 0.8935, 0.25], ["N", "4c", 0, 0.2498, 0.25]], "relaxed_in": "r²SCAN", "starting_structure": "a calculated one from the Alexandria database"}, "values": {"unscreened_plasma_energy_of_free_electrons_eV": null, "polarisation_of_plasmon_and_onset": "none, as they are those of the mean ε", "lowest_plasmon_eV": null, "interband_onset_eV": null, "reflectance_percent": {"450 nm": 42, "550 nm": 45, "633 nm": 47, "650 nm": 48}, "permittivity_at_633_nm": {"ε1": 1.9, "ε2": 15}, "interband_ε2": {"0.5 eV": 13, "0.75 eV": 28, "1 eV": 27, "1.25 eV": 27, "1.5 eV": 28, "2 eV": 14, "3 eV": 13, "5 eV": 9.6}, "colour_CIELAB": {"L*": 73, "a*": 1, "b*": 3, "C*": 3}, "sunlight_absorbed_by_an_opaque_piece_percent": 50, "daylight_through_a_10_nm_film_percent": 32, "width_of_hyperbolic_range_eV": 0.0, "absorption_of_a_small_sphere_in_water_um2_per_um3": {"400 to 700 nm": 16, "700 to 1350 nm": 4.5}, "mean_interband_ε2_from_800_to_2500_nm": 25}, "ground_state": {"method": "r²SCAN", "program": "dft", "energy_above_hull_meV_per_atom": 40, "magnetic_order": "none"}, "notes_on_the_results": {"notes": ["In this method it is a semimetal, whose few free carriers depend on how the Fermi level is smeared. Their plasma energy comes out about 0.8 eV (0.8 along a, 1.0 along b and 0.7 along c), which is too rough to count as a value, and the plasmon gets none either.", "Up to 8 eV, the mean ε₂ of the transitions between bands has local peaks of 31 at 1.4 eV and 11 at 5.2 eV. It is already over 1 at 0.3 eV, the lowest energy that is looked at, so no onset is given.", "At 633 nm, depending on the polarisation, it reflects 49% along a, 43% along b and 48% along c, a contrast of 6 points.", "The absorption of a small sphere of it in water has no strong, clear peak between 0.5 and 5 eV, but rises to 46 μm² per μm³ by 5 eV. The sphere's plasmon needs ε₁ near −3.5 and a small ε₂.", "From 3.10 eV to 5.32 eV, ε₁ is negative for one polarisation and positive for another, and that is the widest of several such stretches. But to count as hyperbolic it has to be larger in size than ε₂ in both, and no such range is 0.05 eV wide. Within that stretch it comes nearest at 5.21 eV, where ε is −1.7 + 8.5i along a, 3.5 + 15i along b and −2.2 + 9.1i along c.", "The remaining notes are on the crystal's structure and ground state.", "The ground state's bands, in r²SCAN, touch or overlap only slightly, and that functional can close a real gap."]}, "run_times": {"this_property": ["r²SCAN single point with independent-particle optics (14 atoms, 200 k-points, 100-point k-mesh for the optics, 199 bands, k·p interpolation between the k-points): 2.6 min on 4 vCPUs (Intel Xeon)."]}}